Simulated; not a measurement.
{"material": "amorphous SiO₂/largely crystalline HfO₂ with an oxide layer of 75% Mg and 25% B", "family": "dipole layers between amorphous silica and largely crystalline hafnia", "design": {"dopant": "Mg", "codopant": "B", "share": 25}, "added_cations_1e14_per_cm2": {"B": 1.81, "Mg": 5.44}, "method": "Learned potentials made this structure. NEP89 quenched the two films, and PET-MAD relaxed them, and then, with every mass set to 25 u, melted the middle of the stack at 5000 K, held it at 3200 K for 4.5 ps, cooled it to 1400 K in 9 ps and then to 100 K, and relaxed it. r²SCAN at 500 eV (PAW, Γ point, dipole correction) then relaxed it for up to 12 steps, towards 0.12 eV/Å. Atoms tagged 0 stayed where the potentials put them, and those tagged 2 moved as one body. The undoped stacks' and crystalline oxides' values were calculated beforehand in the DFT code, with the same PAW files. A threshold shift is the vacuum step of a blank, which is the same stack with a layer of HfO₂, less this stack's.", "check_against_measurements": "This method missed its check: for six elements, differences between mean shifts were 0.32 V off, where 0.25 was allowed and predicting no change gives 0.44. That supports a large change's direction, and not its size. The other quantities are unchecked.", "limits": "There is no silicon channel, gate metal or fixed charge, and the layer was put at the interface by hand. The potentials have no explicit long-range electrostatics. PET-MAD's energies favour large dipoles more than r²SCAN's do, so it probably exaggerates differences between layers. The slab's free faces can set its gap. The melt's height is fixed by an assumed volume for each oxide, which the added thickness mostly repeats.", "note": "This is one small glass. Its step scatters from glass to glass by 0.6 to 1.2 V, depending on the layer, so only the mean of many is a prediction. A state's shares are as the DFT code divides it among the atoms, and another division would give other shares.", "zero_of_the_shifts": "The blank only adds HfO₂ to HfO₂, which should shift nothing, yet its vacuum step lies 0.26 ± 0.05 V from that of the stack with no layer, for an unknown cause. So the zero of these shifts is unsure by about that much, and those from the blank were mostly more negative than the measured ones. This layer's mean shift is negative from the blank and positive from the stack with no layer, so the calculation doesn't show which way it moves a threshold.", "threshold_shift_of_all_cells_V": {"mean": -0.248, "standard_error": 0.075, "cells": 127, "mean_from_the_stack_with_no_layer": 0.017}, "r2SCAN": {"vacuum_step_hafnia_less_silica_eV": -0.976, "slab_gap_eV": 4.442, "highest_filled_state_shares": {"O": 0.96, "Si": 0.01, "Hf": 0.03, "Mg": 0.0, "B": 0.0}, "lowest_empty_state_shares": {"O": 0.4, "Si": 0.0, "Hf": 0.6, "Mg": 0.0, "B": 0.0}, "threshold_shift_V": -0.573, "largest_force_left_eV_per_angstrom": 0.092, "dopants": {"B": {"effective_coordination_number": 3.46, "oxygen_bond_angstrom": 1.443, "share_of_its_oxygens_on_Si": 0.0, "share_of_its_oxygens_on_Hf": 0.86}, "Mg": {"effective_coordination_number": 4.13, "oxygen_bond_angstrom": 2.01, "share_of_its_oxygens_on_Si": 0.5, "share_of_its_oxygens_on_Hf": 0.67}}, "Si_O_Si_bridges": 42, "oxygens_on_one_Si": 12, "O_O_bonds": 0}, "structure_from_the_learned_potentials": {"cell_angstrom": [10.5, 10.5, 28.0], "elements": "O O Si O O O O O O O Si O O O Si Si O O Si Si O O Si Si O O Si O Si Si O Si Si Si Si Si O Si Si O Si O Si O O O O O Si O O O O O O Si O O O O O O O Si O O Si O O O O O Hf O O Hf O O O O O Hf Hf Hf O Hf O O O O Hf O O O Hf O O Hf Hf O O O O O O O Hf O O O Hf Hf Hf O O O O O O O O Hf O O O Hf Hf Hf O Hf O Hf O O Hf O O O O Hf Hf Hf O O O O O O Mg Mg Mg O O B Mg O Mg B Mg O O", "tags": "01011101001011010000100101111100011100000000010100001111011111011111100021121221221111222221221111221121121221112112212122112112122221121122122111111111111111111", "positions_angstrom": [[8.918, 8.432, 8.256], [10.282, 9.144, 13.126], [9.775, 1.052, 7.023], [7.933, 10.235, 9.936], [9.44, 8.27, 10.835], [5.654, 0.533, 10.984], [4.837, 8.443, 7.854], [9.504, 6.598, 12.868], [6.283, 1.078, 8.47], [0.777, 1.049, 6.435], [5.776, 7.305, 11.026], [5.702, 6.305, 5.426], [0.512, 0.368, 11.088], [4.841, 6.643, 9.869], [7.134, 6.383, 6.298], [10.295, 0.251, 12.568], [3.78, 4.45, 5.171], [2.109, 9.531, 5.311], [1.842, 8.138, 6.152], [5.511, 2.351, 7.825], [7.775, 8.65, 12.955], [2.535, 3.349, 7.125], [4.111, 5.93, 5.822], [8.728, 3.405, 10.296], [6.579, 3.515, 7.602], [8.855, 0.882, 12.606], [0.422, 1.442, 9.862], [3.238, 4.888, 12.55], [9.193, 8.117, 12.434], [8.334, 8.689, 9.734], [4.159, 5.885, 7.446], [8.142, 3.76, 7.324], [2.794, 3.078, 8.694], [8.546, 3.985, 14.899], [2.184, 4.185, 11.43], [9.856, 5.083, 12.438], [8.94, 2.442, 6.723], [2.239, 0.499, 6.009], [9.228, 8.556, 6.666], [8.087, 7.658, 5.896], [5.133, 6.892, 8.289], [8.111, 5.044, 6.299], [3.501, 2.99, 5.86], [4.367, 2.756, 8.894], [4.866, 2.257, 6.35], [10.182, 2.739, 10.48], [2.849, 6.98, 5.503], [2.346, 3.275, 14.547], [3.508, 9.333, 8.184], [3.264, 0.193, 7.29], [6.653, 6.576, 7.841], [2.259, 8.384, 7.721], [7.027, 7.828, 10.15], [0.801, 4.998, 11.736], [2.215, 2.656, 11.867], [4.371, 10.03, 11.147], [0.204, 7.961, 6.209], [2.506, 4.273, 9.818], [7.495, 2.352, 10.434], [6.076, 6.411, 12.317], [5.028, 8.614, 11.741], [9.259, 2.819, 15.84], [8.663, 4.085, 8.835], [6.868, 0.925, 9.982], [3.626, 9.712, 9.74], [8.668, 4.541, 11.456], [2.996, 4.746, 14.199], [1.833, 1.842, 9.174], [9.868, 4.197, 13.823], [9.102, 10.183, 6.414], [2.8, 1.732, 5.078], [9.939, 0.973, 8.643], [10.409, 8.031, 22.496], [5.195, 10.419, 19.348], [0.451, 2.169, 18.24], [6.909, 2.783, 22.498], [0.315, 5.12, 17.112], [1.662, 4.076, 22.87], [3.409, 1.308, 21.108], [4.828, 7.512, 14.957], [10.407, 9.282, 20.912], [3.409, 2.782, 22.496], [4.853, 6.136, 16.443], [10.41, 9.116, 18.691], [1.634, 8.0, 18.62], [8.484, 6.696, 17.229], [8.659, 1.637, 22.922], [3.409, 6.559, 21.11], [6.91, 6.558, 21.11], [8.657, 9.326, 22.87], [8.659, 5.446, 21.397], [5.435, 7.909, 18.782], [10.41, 6.56, 21.106], [1.658, 1.635, 22.92], [2.545, 1.441, 13.461], [4.533, 4.891, 14.761], [7.33, 8.373, 16.71], [10.31, 4.06, 18.735], [3.409, 8.032, 22.497], [5.158, 1.636, 22.921], [1.54, 0.222, 19.226], [8.561, 5.436, 15.648], [10.408, 1.309, 21.109], [3.544, 7.559, 17.089], [1.824, 8.545, 15.465], [5.16, 6.886, 22.922], [3.717, 9.197, 15.534], [6.908, 9.281, 20.913], [10.408, 4.033, 20.915], [3.771, 10.059, 17.303], [6.947, 9.226, 18.759], [8.911, 1.181, 17.272], [6.91, 8.031, 22.497], [6.603, 5.585, 17.291], [8.4, 2.866, 18.407], [5.155, 4.077, 22.87], [8.655, 4.078, 22.872], [1.648, 4.799, 19.333], [6.909, 1.309, 21.11], [5.325, 2.946, 18.139], [8.661, 6.885, 22.922], [5.159, 0.196, 21.397], [8.671, 8.011, 18.894], [7.199, 3.684, 14.133], [3.409, 4.032, 20.912], [3.496, 3.985, 18.787], [6.806, 4.128, 18.753], [1.658, 0.196, 21.395], [2.827, 2.06, 18.364], [5.159, 5.446, 21.398], [5.158, 9.326, 22.87], [8.657, 0.197, 21.397], [6.908, 4.031, 20.914], [3.269, 5.104, 17.164], [3.684, 8.799, 18.831], [1.657, 9.326, 22.868], [8.496, 10.293, 15.525], [8.67, 5.344, 19.061], [3.409, 9.28, 20.913], [10.409, 2.782, 22.498], [1.594, 6.859, 16.737], [1.658, 5.446, 21.398], [1.658, 6.886, 22.922], [5.08, 5.154, 19.373], [6.22, 9.746, 14.958], [10.201, 7.746, 16.772], [3.361, 0.108, 12.199], [1.911, 5.728, 14.921], [7.632, 0.021, 13.744], [5.896, 4.786, 13.323], [0.008, 9.437, 15.353], [10.436, 10.375, 17.133], [3.594, 0.529, 14.839], [1.61, 1.458, 18.583], [4.766, 1.129, 17.856], [6.908, 0.2, 17.203], [6.08, 8.093, 13.643], [7.202, 9.734, 16.018], [0.66, 4.033, 15.431], [8.732, 0.083, 19.156], [0.746, 0.758, 13.811]]}, "structure_after_r2SCAN": {"cell_angstrom": [10.5, 10.5, 28.0], "elements": "O O Si O O O O O O O Si O O O Si Si O O Si Si O O Si Si O O Si O Si Si O Si Si Si Si Si O Si Si O Si O Si O O O O O Si O O O O O O Si O O O O O O O Si O O Si O O O O O Hf O O Hf O O O O O Hf Hf Hf O Hf O O O O Hf O O O Hf O O Hf Hf O O O O O O O Hf O O O Hf Hf Hf O O O O O O O O Hf O O O Hf Hf Hf O Hf O Hf O O Hf O O O O Hf Hf Hf O O O O O O Mg Mg Mg O O B Mg O Mg B Mg O O", "tags": "01011101001011010000100101111100011100000000010100001111011111011111100021121221221111222221221111221121121221112112212122112112122221121122122111111111111111111", "positions_angstrom": [[8.918, 8.432, 8.256], [10.346, 9.212, 13.054], [9.775, 1.052, 7.023], [7.916, 10.241, 9.933], [9.512, 8.322, 10.773], [5.648, 0.572, 10.991], [4.837, 8.443, 7.854], [9.608, 6.657, 12.79], [6.283, 1.078, 8.47], [0.777, 1.049, 6.435], [5.816, 7.308, 11.001], [5.702, 6.305, 5.426], [0.601, 0.384, 11.039], [4.864, 6.634, 9.867], [7.134, 6.383, 6.298], [10.347, 0.308, 12.494], [3.78, 4.45, 5.171], [2.109, 9.531, 5.311], [1.842, 8.138, 6.152], [5.511, 2.351, 7.825], [7.851, 8.699, 12.87], [2.535, 3.349, 7.125], [4.111, 5.93, 5.822], [8.741, 3.412, 10.293], [6.579, 3.515, 7.602], [8.911, 0.934, 12.459], [0.435, 1.459, 9.836], [3.302, 4.997, 12.414], [9.273, 8.17, 12.369], [8.351, 8.707, 9.726], [4.159, 5.885, 7.446], [8.142, 3.76, 7.324], [2.794, 3.078, 8.694], [8.601, 4.041, 14.743], [2.254, 4.256, 11.338], [9.922, 5.146, 12.33], [8.94, 2.442, 6.723], [2.239, 0.499, 6.009], [9.228, 8.556, 6.666], [8.087, 7.658, 5.896], [5.133, 6.892, 8.289], [8.111, 5.044, 6.299], [3.501, 2.99, 5.86], [4.367, 2.756, 8.894], [4.866, 2.257, 6.35], [10.197, 2.748, 10.47], [2.849, 6.98, 5.503], [2.409, 3.4, 14.402], [3.508, 9.333, 8.184], [3.264, 0.193, 7.29], [6.653, 6.576, 7.841], [2.259, 8.384, 7.721], [7.071, 7.81, 10.127], [0.852, 5.035, 11.62], [2.356, 2.717, 11.756], [4.382, 10.036, 11.14], [0.204, 7.961, 6.209], [2.516, 4.333, 9.723], [7.501, 2.367, 10.435], [6.154, 6.443, 12.298], [5.076, 8.628, 11.688], [9.339, 2.916, 15.694], [8.663, 4.085, 8.835], [6.867, 0.943, 9.982], [3.625, 9.736, 9.734], [8.7, 4.605, 11.393], [3.064, 4.871, 14.058], [1.84, 1.85, 9.149], [9.933, 4.237, 13.687], [9.102, 10.183, 6.414], [2.8, 1.732, 5.078], [9.939, 0.973, 8.643], [10.403, 8.18, 22.236], [5.19, 10.57, 19.087], [0.443, 2.294, 18.005], [6.902, 2.932, 22.238], [0.319, 5.26, 16.878], [1.655, 4.226, 22.61], [3.402, 1.457, 20.849], [4.854, 7.622, 14.828], [10.401, 9.432, 20.652], [3.403, 2.931, 22.236], [4.853, 6.296, 16.334], [10.397, 9.241, 18.466], [1.613, 8.136, 18.394], [8.498, 6.816, 17.001], [8.653, 1.787, 22.662], [3.402, 6.708, 20.85], [6.904, 6.707, 20.85], [8.651, 9.476, 22.61], [8.653, 5.595, 21.138], [5.419, 8.045, 18.502], [10.404, 6.71, 20.846], [1.652, 1.785, 22.66], [2.576, 1.536, 13.378], [4.586, 5.007, 14.652], [7.341, 8.505, 16.465], [10.31, 4.189, 18.491], [3.403, 8.181, 22.237], [5.152, 1.785, 22.662], [1.55, 0.36, 18.978], [8.557, 5.519, 15.424], [10.402, 1.458, 20.85], [3.514, 7.712, 16.88], [1.861, 8.701, 15.232], [5.153, 7.035, 22.662], [3.747, 9.348, 15.316], [6.902, 9.431, 20.654], [10.402, 4.182, 20.656], [3.744, 10.189, 17.083], [6.923, 9.363, 18.514], [8.914, 1.302, 17.06], [6.904, 8.18, 22.237], [6.642, 5.735, 17.074], [8.378, 2.994, 18.18], [5.148, 4.226, 22.611], [8.649, 4.227, 22.612], [1.638, 4.94, 19.086], [6.903, 1.458, 20.85], [5.314, 3.098, 17.871], [8.655, 7.035, 22.662], [5.152, 0.345, 21.137], [8.658, 8.14, 18.654], [7.266, 3.64, 13.995], [3.402, 4.181, 20.652], [3.485, 4.113, 18.544], [6.802, 4.257, 18.503], [1.651, 0.346, 21.135], [2.817, 2.196, 18.087], [5.152, 5.596, 21.138], [5.152, 9.475, 22.61], [8.651, 0.346, 21.137], [6.902, 4.18, 20.654], [3.232, 5.255, 16.951], [3.657, 8.942, 18.596], [1.651, 9.476, 22.608], [8.481, 10.444, 15.32], [8.685, 5.479, 18.813], [3.403, 9.43, 20.653], [10.403, 2.931, 22.238], [1.595, 7.004, 16.497], [1.652, 5.596, 21.138], [1.651, 7.035, 22.662], [5.063, 5.305, 19.096], [6.204, 9.872, 14.743], [10.204, 7.876, 16.519], [3.379, 0.064, 12.232], [1.956, 5.865, 14.712], [7.619, 0.131, 13.548], [5.979, 4.814, 13.274], [0.034, 9.561, 15.175], [10.445, 10.502, 16.919], [3.672, 0.766, 14.778], [1.608, 1.588, 18.321], [4.767, 1.272, 17.545], [6.872, 0.329, 16.971], [6.171, 8.141, 13.573], [7.196, 9.876, 15.807], [0.731, 4.133, 15.267], [8.72, 0.215, 18.919], [0.772, 0.857, 13.737]]}, "run_times": ["melt and quench of 2 cells with the learned potential PET-MAD, 64 runs (161 atoms): 2,740 to 5,607 s each on 4 vCPUs (AMD EPYC, Intel Xeon).", "r²SCAN relaxation, 128 runs (161 atoms): 110 to 922 s each on 16 vCPUs (AMD EPYC, Intel Xeon).", "HSE06 single point, 4 runs (161 atoms): 529 to 701 s each on 16 vCPUs (AMD EPYC, Intel Xeon)."]}